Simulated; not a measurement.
{"step": "SiF* → F* + Si*", "face": "tetragonal MoSi₂(110)", "about": "Part of a network of reactions for the thermal atomic layer deposition of MoSi2 on itself. The slab was cut from the crystal at rev-vdW-DF2's lattice (a = 3.215, c = 7.867 Å), and is 6.8 Å thick, with its lowest 50% of atoms held and Mo and Si outermost. In rev-vdW-DF2 its surface energy is 8% above that of the lowest face that was tried, (112), at chemical potentials midway between those of the film's equilibria with its two neighbouring solids. In rev-vdW-DF2's tests of this slab with Cl, CO and an adatom, a finer k-mesh than the energies' moved an energy of adsorption by up to 0.005 eV (0.2%), a wider cell (where the site was the same) by 0.007 eV (0.3%), and more held layers by 0.04 eV (2.1%), where the percentages are of those energies' mean size. The film is taken to be this form of the crystal, though it may grow in another, or be amorphous.", "method": "Plane-wave PAW DFT in our DFT code. rev-vdW-DF2 made the structures and vibrations, from starts that learned potentials proposed, and r²SCAN+rVV10, optB88-vdW and RPBE are single points on those structures. optB88-vdW is close kin to rev-vdW-DF2, so their agreement shows little, and RPBE has no dispersion, so it binds large fragments too weakly. A star marks what is adsorbed. Each fragment is alone in its cell on a clean face, where a film that grows is crowded and rough. Energies are electronic, with no zero-point energy unless they say so. The slab is Mo28Si56, with its lowest 42 atoms held, in a cell of 1.25 nm² by 22.5 Å, with a dipole correction. Its k-mesh is 2×2 shifted for structures and 3×3 for energies, which are extrapolated from a Gaussian smearing of 0.2 eV. Each energy had a search for lower electronic states. rev-vdW-DF2's also tested for a magnet, and the other methods have spin only where it found one. Wavenumbers are with the slab held still, so by the reduced mass the stretch of a bond to one of its atoms is too low, by up to about half where that atom is much the lighter. Reactants and products are each at their lowest found, and apart, from runs that aren't among those timed here. Atoms count as bonded within 1.22 times the sum of their covalent radii plus 0.1 Å, and hollows of different stacking aren't told apart.", "search": "The learned potential PET-MAD began 18 scans and 40 guesses with the bonds half made, and refined the lowest, which it also tried at 24 other places. Another learned potential climbed from 32 copies of the lowest tops. DFT tried 2 of the lowest paths, and a lower one may exist. Moves between sites and conformers are taken to be faster than the step. One calculator jumped between all these structures, which is the likely cause of any warning on its trajectory's energy.", "known_errors": ["Against 15 barriers of small molecules on Ru, Rh, Ir and NiAl, derived from measurements (three are those of functionals that match molecular beams, one of them RPBE), the mean absolute error was 0.41 eV (46% of the mean size) in rev-vdW-DF2, 0.50 (55%) in r²SCAN+rVV10, 0.35 (39%) in optB88-vdW and 0.16 (18%) in RPBE. On average rev-vdW-DF2 put the 7 from the gas 0.56 eV (77%) too low, the 5 splittings on the surface 0.29 eV (31%) too low and the 3 recombinations 0.28 eV (22%) too high. In rev-vdW-DF2, 29 differences between them of over 0.2 eV (0.87 on average) were 58% off, and 86% had the right sign. So rev-vdW-DF2 missed our pass mark (0.2 eV and 25%, with differences under 50% off and 85% right in sign). RPBE met it. Trends between faces are barely tested. No measured case had a halogen, a precursor or a large ligand, or was on Mo or a silicide.", "A random 162 steps were searched again on PET-MAD alone, about three times as hard and from another seed. In rev-vdW-DF2 its top was over 0.1 eV lower (about 14% of a typical barrier) in 24, and that much higher in 11. Only 10 of the lower ones were converged saddles that lead to the products, and those were at most 0.5 eV lower.", "As a test of the program alone, VASP made r²SCAN+rVV10 single points on the same structures for 1099 steps of smaller fragments without spin. Its barriers differed from our DFT code's by a mean 0.004 eV (0.6% of their mean size), and by at most 0.03."], "outcome": "The top is a saddle that was converged on DFT's forces, with a negative curvature along its mode. DFT relaxations from its two sides gave the structures before and after it. Those could stop at 0.05 eV/Å, so either may be a shelf and no true minimum.", "top_above_the_reactants_eV": {"rev-vdW-DF2": 0.73, "r²SCAN+rVV10": 0.89, "optB88-vdW": 0.69, "RPBE": 0.87, "range": "0.20 eV, 25% of their mean size (0.20 eV without RPBE)"}, "reaction_energy_eV": {"rev-vdW-DF2": 0.13, "r²SCAN+rVV10": 0.19, "optB88-vdW": 0.09, "RPBE": 0.23, "range": "0.14 eV, 88% of their mean size (0.10 eV without RPBE)", "signs": "agree"}, "rates": {"about": "By transition-state theory, at kT/h over the highest in free energy of the top and the two sides, with no tunnelling, diffusion or count of equivalent paths. Where two fragments meet, a constant is per site, and is to be multiplied by both coverages. The adsorbate's atoms vibrate harmonically on a rigid slab, with imaginary modes and those under 50 cm⁻¹ raised to that, which understates the entropy of what is loosely bound.", "°C": [200, 300, 400], "forward": {"rev-vdW-DF2_zero_point_change_to_the_top_eV": -0.03, "rev-vdW-DF2_prefactor_over_the_top_at_300_°C_per_s": "2.4e+12", "log10_rate_constant_per_s": {"rev-vdW-DF2": [4.9, 6.2, 7.1], "r²SCAN+rVV10": [3.2, 4.9, 6.0], "optB88-vdW": [5.3, 6.6, 7.5], "RPBE": [3.4, 5.0, 6.1], "range": [2.1, 1.7, 1.5], "range_without_RPBE": [2.1, 1.7, 1.5]}}, "backward": {"rev-vdW-DF2_zero_point_change_to_the_top_eV": -0.02, "rev-vdW-DF2_prefactor_over_the_top_at_300_°C_per_s": "4.1e+12", "log10_rate_constant_per_s": {"rev-vdW-DF2": [6.3, 7.4, 8.2], "r²SCAN+rVV10": [5.3, 6.6, 7.5], "optB88-vdW": [6.3, 7.5, 8.2], "RPBE": [6.0, 7.2, 8.0], "range": [1.0, 0.9, 0.7], "range_without_RPBE": [1.0, 0.9, 0.7]}}}, "in_rev-vdW-DF2": {"apart": {"SiF*": "Si to 2 Mo and 2 Si", "F*": "F to 1 Mo", "Si*": "Si to 2 Mo and 2 Si"}, "along_the_path": {"before": {"eV_against_the_top_on_the_structures_mesh": -0.18, "parting_F1–Si2_Å": 1.78, "bonded": "F to 1 Mo; Si to 1 Mo and 2 Si"}, "top": {"eV_against_the_top_on_the_structures_mesh": 0.0, "parting_F1–Si2_Å": 2.33, "bonded": "F to 1 Mo; Si to 2 Mo and 2 Si"}, "after": {"eV_against_the_top_on_the_structures_mesh": -0.11, "parting_F1–Si2_Å": 3.05, "bonded": "F to 1 Mo; Si to 2 Mo and 2 Si"}}, "at_the_top": {"bonds_to_the_slab_Å": {"F1–Mo(s)": [2.05], "Si2–Si(s)": [2.3, 2.3], "Si2–Mo(s)": [2.85, 3.01]}, "bader_charge_e": -0.36, "bader_charges_e": {"F1": -0.71, "Si2": 0.35}, "work_function_eV": {"clean": 4.45, "with_it": 4.82}, "d_band_centre_of_the_bonded_atoms_when_clean_eV": -0.11, "largest_move_of_a_slab_atom_Å": 0.22, "wavenumbers_cm-1": "151i 106 127 290 323 404", "structure_Å": "F1 0.00 0.00 2.09; Si2 2.20 0.72 1.81; Mo(s) 0.10 -0.06 0.04; Si(s) 1.81 2.18 0.08; Si(s) 2.79 -0.68 0.09; Mo(s) 4.41 1.49 -0.07"}}, "run_times": ["a search for a fragment's poses with the learned potential PET-MAD (86 atoms): 120 s on 16 vCPUs (AMD EPYC).", "a search for a step's saddles with the learned potential PET-MAD (86 atoms): 1,081 s on 16 vCPUs (Intel Xeon).", "rev-vdW-DF2 search for a saddle and its ends in our DFT code, with the learned potential PET-MAD choosing the steps (86 atoms): 413 s on 16 vCPUs (Intel Xeon).", "rev-vdW-DF2 relaxation of a slab in our DFT code (84 atoms): 23 s on 16 vCPUs (AMD EPYC).", "rev-vdW-DF2 single point on a slab in our DFT code, with a search for lower electronic states, 3 runs (84 to 86 atoms): 35 to 324 s each on 16 vCPUs (AMD EPYC, Intel Xeon).", "r²SCAN+rVV10 single point on a slab in our DFT code, with a search for lower electronic states, 2 runs (84 to 86 atoms): 154 to 251 s each on 16 vCPUs (Intel Xeon).", "optB88-vdW single point on a slab in our DFT code, with a search for lower electronic states, 2 runs (84 to 86 atoms): 63 to 75 s each on 16 vCPUs (Intel Xeon).", "RPBE single point on a slab in our DFT code, with a search for lower electronic states, 2 runs (84 to 86 atoms): 19 to 101 s each on 16 vCPUs (AMD EPYC, Intel Xeon).", "searches for saddles and their ends with a learned potential, and not DFT (86 atoms): 26 s on one shared H100.", "rev-vdW-DF2 force constants of an adsorbate by finite differences in our DFT code (86 atoms): 162 s on 16 vCPUs (AMD EPYC)."]}